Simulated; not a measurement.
{"formula": "Y4Ge3S12", "space_group": "R3c", "property": "relaxed structure and formation energy", "method": {"name": "r²SCAN", "program": "dft", "known_error": "On compounds other than oxides and halides in our tests, it missed measured formation enthalpies by 0.06 eV per atom and volumes by 1.6% on average. Its competing phases and elements may have used any of our builds. Put on one zero, their energies agreed within 0.13 meV per atom in nine of ten, but about one magnetic run in fifty ended in another state."}, "notes": ["A learned potential took the relaxation's first steps, and DFT finished it. No distortion of lower symmetry was looked for, except any that an order of spins or orbitals brings, so the crystal may be unstable against one.", "The hull is built from a list of measured and predicted phases of these elements, in the same method. Most of those were relaxed by a learned potential and then loosely by DFT, which in a few left the potential's cell as it was.", "In our tests the cohesive energies of 22 transition metals missed by 0.4 eV per atom on average, and a compound carries its elements' errors in proportion.", "A label such as Y1 counts that element's sites, in the structure's order.", "The formation energy is relative to hcp Y (ferromagnetic in r²SCAN, unlike the real metal; the moments lower that metal by about 40 meV per Y atom), diamond Ge and orthorhombic S₈.", "Our list of phases has no other structure of this formula, so none was compared.", "The gap in r²SCAN is typically 20 to 30% too narrow, by our tests."], "values": {"formation_energy_eV_per_atom": -1.438, "energy_above_hull_meV_per_atom": 20, "cohesive_energy_eV_per_atom": 4.78, "band_gap_eV": 2.36, "gap_is_direct": false, "least_direct_gap_eV": 2.41, "density_g_per_cm3": 3.86, "volume_Å3_per_atom": 21.69, "magnetic_order": "none", "dimensions_of_bonding": 3, "is_polar": true, "nearest_neighbours_Å": {"Ge–S": 2.2, "Y–S": 2.75}, "neighbours": {"Y1": "9 S (3 at 2.80, 3 at 2.81 and 3 at 3.40 Å)", "Y2": "9 S (7 at 2.75 to 2.95 and 2 at 3.61 to 3.72 Å) and 1 Ge at 3.57 Å", "Ge": "4 S (2 at 2.20, 1 at 2.21 and 1 at 2.25 Å) [GeS₄ tetrahedron, angles 102 to 125°]", "S1, S2 and S4": "1 Ge at 2.20 to 2.21 Å and 3 Y (2 at 2.75 to 2.95 and 1 at 3.40 to 3.72 Å)", "S3": "1 Ge at 2.25 Å and 3 Y (1 at 2.80, 1 at 2.81 and 1 at 2.87 Å)"}, "shortest_distances_of_other_pairs_Å": {"Y–Y": 3.88}, "lowest_mixture_of_other_formulas": [{"formula": "Y2S3", "space_group": "Ia-3", "share_of_atoms": 0.526, "formation_energy_eV_per_atom": -2.408, "structure_is_by_analogy": true}, {"formula": "GeS2", "space_group": "P2_1/c", "share_of_atoms": 0.474, "formation_energy_eV_per_atom": -0.402, "structure_is_from": "the Materials Project"}], "energy_above_that_mixture_meV_per_atom": 20}, "structure": {"cell": {"a": 19.19, "c": 7.752}, "sites": [["Y", "6a", 0, 0, 0], ["Y", "18b", 0.0091, 0.2365, 0.2221], ["Ge", "18b", 0.1469, 0.4684, 0.3363], ["S", "18b", 0.0635, 0.3921, 0.5418], ["S", "18b", 0.0901, 0.204, 0.5092], ["S", "18b", 0.1221, 0.0566, 0.2493], ["S", "18b", 0.1494, 0.3791, 0.1628]], "relaxed_in": "r²SCAN", "before_relaxation": {"source": "a guess, made by putting other elements into another crystal's structure, and relaxing or resizing it with learned potentials", "space_group": "R3c", "cell": {"a": 19.183, "c": 7.777}, "sites": [["Y", "6a", 0, 0, 0], ["Y", "18b", 0.01, 0.2368, 0.2207], ["Ge", "18b", 0.1469, 0.468, 0.3353], ["S", "18b", 0.0631, 0.3926, 0.5403], ["S", "18b", 0.0898, 0.2039, 0.5084], ["S", "18b", 0.1219, 0.0567, 0.2488], ["S", "18b", 0.1496, 0.3795, 0.1603]]}}, "notes_on_the_results": {"notes": ["Through its 9 S, Y1 shares faces with 2 Y, edges with 6 Y and 3 Ge, and corners with 3 Ge. Through its 9 S, Y2 shares faces with 2 Y, edges with 2 Y and 3 Ge, and corners with 8 Y and 3 Ge. Through its 4 S, Ge shares edges with 4 Y, and corners with 4 Y.", "The Y₂S₃ in the mixture lies 9 meV per atom below a measured form, which is in space group P2_1/m (COD 4030479).", "The relaxed crystal is itself among the listed phases, one built by analogy with a form of Nd₄Ge₃S₁₂.", "No moments survive from a start with parallel spins.", "The band gap is indirect, from Γ to a point near k = (0, 0.67, 0.05). At their nearest, the two edges' k-points lie 0.25 Å⁻¹ apart. The least direct gap lies at a point near k = (0.33, 0.08, 0). Here k is in the reciprocal axes of the conventional cell."]}, "run_times": {"relaxation_and_ground_state": ["The learned potential PET-MAD, first guess at the structure, which DFT may not use (38 atoms): 20 s on 4 vCPUs (AMD EPYC).", "r²SCAN single point, 2 runs (38 atoms): 16 s (54 k-points) and 17 s (3×3×3 k-mesh, spin-polarised) on 16 vCPUs (AMD EPYC).", "r²SCAN relaxation (38 atoms, 3×3×3 k-mesh, 6 steps): 17 s on 16 vCPUs (AMD EPYC).", "r²SCAN single point with band energies, 3 runs (38 atoms, 3×3×3 k-mesh): from 17 s (bands at 12 k-points) to 25 s (bands at 26 k-points) on 16 vCPUs (AMD EPYC), summing to 67 s.", "Together these used 33 vCPU-minutes."]}}